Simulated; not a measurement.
{"series": "Knocking N, kicked with any ligands of its own, off TiN, along the normal", "what_changes": "the face and its ending, and with them the slab", "about": "These values are gathered from the members' own records, and the series may have further members that aren't given here. A pair of members is compared in the methods that have both. The methods disagree on it if two put it in opposite orders, each by more than any stated margin, and it's otherwise too close to tell if one is within that margin. Signs are counted likewise. A percentage is null where the mean size is within the margin. Agreement between methods doesn't show that they're right.", "quantities": [{"quantity": "the least kick that takes it off, in eV", "methods_and_checks": ["Molecular dynamics in r²SCAN in VASP, on few k-points, with each threshold found to within 3%. Where surfaces are compared, each has one site, chosen for its few bonds to the host, and beside a foreign atom if any is. It needn't be the easiest site. A group's atoms all get the same velocity, and the threshold for a recoil of just one of them could be quite different. A sample was searched again in other functionals. Three thresholds in r²SCAN were checked against electron-beam damage. A threshold's largest part is the energy to free an atom, which was checked by 24 elements' cohesive energies, without zero-point or spin–orbit terms. In r²SCAN those are a mean of 0.36 eV (6%) off, and the differences between elements 0.51 eV (25%), of which 94% have the right sign. The three thresholds meet the marks that were set beforehand, and those differences miss theirs, of 20%. Neither check has a surface of this sort, so it's unchecked."], "members": [{"member": "TiN(111), with a full layer of F in the places of the next N: N from atom 60, with 6 bonds to Ti", "note": "It probably has to squeeze past another atom.", "r²SCAN": 17.1}, {"member": "TiN(111), with a full layer of NH in the places of the next N: NH from atom 88, with 3 bonds to Ti", "r²SCAN": 6.94}, {"member": "TiN(111), with a full layer of O in the places of the next N, and H on one O in three: N from atom 60, with 6 bonds to Ti", "note": "NH leaves. It probably has to squeeze past another atom.", "r²SCAN": 17.3}, {"member": "TiN(111), with a full layer of O in the places of the next N: N from atom 60, with 6 bonds to Ti", "note": "It probably has to squeeze past another atom.", "r²SCAN": 17.8}, {"member": "bare TiN(100): N from atom 56, with 5 bonds to Ti", "r²SCAN": 9.38}, {"member": "bare TiN(111), ending in Ti: N from atom 70, with 6 bonds to Ti", "note": "It probably has to squeeze past another atom. Its own record lists doubts.", "r²SCAN": 9.47}]}, {"quantity": "the frozen removal energy, in eV", "methods_and_checks": ["In VASP, on few k-points. The energy to take the kicked atoms far away with every atom frozen, theirs and the slab's, as single points on the r²SCAN structure. The slab and the free atoms are each neutral, and each the lowest that a few starting spins led to. The other methods start from r²SCAN's electronic states, and only rVV10 has long-range dispersion. Nothing relaxes, so it's more than a desorption energy. It can't be measured."], "members": [{"member": "TiN(111), with a full layer of F in the places of the next N: N from atom 60, with 6 bonds to Ti", "r²SCAN": 8.38, "r²SCAN+rVV10": 8.55, "PBEsol": 9.12, "RPBE": 7.76}, {"member": "TiN(111), with a full layer of NH in the places of the next N: NH from atom 88, with 3 bonds to Ti", "r²SCAN": 6.18, "r²SCAN+rVV10": 6.35, "PBEsol": 6.59, "RPBE": 5.5}, {"member": "TiN(111), with a full layer of O in the places of the next N, and H on one O in three: N from atom 60, with 6 bonds to Ti", "r²SCAN": 8.34, "r²SCAN+rVV10": 8.52, "PBEsol": 8.9, "RPBE": 7.64}, {"member": "TiN(111), with a full layer of O in the places of the next N: N from atom 60, with 6 bonds to Ti", "r²SCAN": 8.16, "r²SCAN+rVV10": 8.33, "PBEsol": 8.66, "RPBE": 7.43}, {"member": "bare TiN(100): N from atom 56, with 5 bonds to Ti", "r²SCAN": 8.37, "r²SCAN+rVV10": 8.49, "PBEsol": 8.94, "RPBE": 7.87}, {"member": "bare TiN(111), ending in Ti: N from atom 70, with 6 bonds to Ti", "note": "Its own record lists doubts.", "r²SCAN": 8.67, "r²SCAN+rVV10": 8.84, "PBEsol": 9.49, "RPBE": 8.11}], "agreement": {"margin": 0.1, "all methods": {"on_each_member's_sign": {"agree": 6, "disagree": 0}, "on_each_pair's_order": {"agree": 12, "disagree": 1, "too_close_to_tell": 2}}, "r²SCAN+rVV10 against r²SCAN": {"on_each_member's_sign": {"agree": 6, "disagree": 0}, "on_each_pair's_order": {"agree": 12, "disagree": 0, "too_close_to_tell": 3}, "mean_difference": 0.163, "mean_absolute_difference_as_percent_of_the_mean_size": 2.0, "mean_absolute_difference_in_changes_between_members_as_percent_of_their_mean_size": 2.3}, "PBEsol against r²SCAN": {"on_each_member's_sign": {"agree": 6, "disagree": 0}, "on_each_pair's_order": {"agree": 12, "disagree": 0, "too_close_to_tell": 3}, "mean_difference": 0.6, "mean_absolute_difference_as_percent_of_the_mean_size": 7.5, "mean_absolute_difference_in_changes_between_members_as_percent_of_their_mean_size": 21.2}, "RPBE against r²SCAN": {"on_each_member's_sign": {"agree": 6, "disagree": 0}, "on_each_pair's_order": {"agree": 12, "disagree": 0, "too_close_to_tell": 3}, "mean_difference": -0.632, "mean_absolute_difference_as_percent_of_the_mean_size": 7.9, "mean_absolute_difference_in_changes_between_members_as_percent_of_their_mean_size": 12.4}}}]}